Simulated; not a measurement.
{"formula": "CaMnGe2O6", "space_group": "C2/c", "property": "lattice thermal conductivity", "of": {"temperature_K": 600}, "method": {"name": "the phonons' Boltzmann equation with three-phonon, four-phonon and isotope scattering but none by spins, and wave-like tunnelling between branches, on forces from r²SCAN+U", "program": "The DFT code, phono3py 4.13 and FourPhonon 1.3, with our own scripts for the force constants", "known_error": "In our test of r²SCAN near 300 K on 7 crystals with such strongly damped phonons, it was typically a factor of 1.4 from the measured value, and mostly too low. None of those was a metal or a magnet, or held hydrogen."}, "notes": ["The crystal is taken as perfectly ordered, and any mixing of its elements on one kind of site, as in a solid solution, would usually lower the conductivity, and greatly if their masses differ widely.", "The conductivity is a mean over directions, for the perfect lattice as it is at 0 K, whether or not that survives to this temperature.", "The force constants were fitted to the forces in 70 randomly displaced supercells, with Born charges found by perturbation theory with PBEsol+U, on the crystal as relaxed in that, with a U of 3.9 eV on Mn.", "The forces are those of the antiferromagnetic state that was calculated, at 0 K. Heat that the spins carry is left out, and so is their scattering of phonons. That scattering would lower the lattice's part, above all where the spins are disordered. In our test at 300 K, MnF₂, MnO and MnTe, and NiO and Fe₂O₃ with a U, came out at 0.7 to 1.4 times their measured conductivities, but Cr₂O₃ at 3.4 times.", "The strongest bonds set the cubic forces' share, which says little of a loosely held atom.", "The carriers' medians are weighted by the heat that each mode carries, and that of the free path needn't be the product of the other two. These medians follow whichever modes still carry the heat, so more scattering can raise them.", "Branches are counted from the lowest at each wavevector.", "The phonons' mesh has 350 wavevectors, and a listed mode's share of the heat is that of all its equivalent wavevectors together. The modes nearest Γ also stand for the longer waves that the mesh misses, so their shares, and those of the lowest frequencies, depend on the mesh. The four-phonon rates are sampled at random, so the lifetime and share of a mode that is scattered mostly that way can be far off.", "Tunnelling between branches is in the conductivity, and is left out of the shares of the heat and of the medians.", "An element's sites are numbered in the order in which the structure lists them.", "The heat capacity and the diffusivity too are the vibrations' alone.", "Wavevectors q are in the reciprocal axes of the conventional cell.", "The remaining notes are on the crystal's structure and ground state.", "In our tests on oxides of divalent Mn or Ni, the gap in r²SCAN with a U was mostly too narrow, by up to 1.8 eV.", "r²SCAN+U can choose the wrong magnetic order, or give one to a crystal that really has none."], "caution": "Some of these results are doubtful; see the notes after them.", "structure": {"cell": {"a": 10.294, "b": 9.108, "c": 5.464, "beta": 104.14}, "sites": [["Ca", "4e", 0, 0.1938, 0.25], ["Mn", "4e", 0, 0.5909, 0.25], ["Ge", "8f", 0.2139, 0.0981, 0.7667], ["O", "8f", 0.1134, 0.4033, 0.1426], ["O", "8f", 0.1338, 0.2569, 0.6476], ["O", "8f", 0.1432, 0.0325, 0.0172]], "relaxed_in": "r²SCAN+U (U = 1.7 eV on Mn)", "starting_structure": "a calculated one from the Materials Project"}, "values": {"conductivity_W_per_m_K": 2.6, "conductivity_by_axis_W_per_m_K": {"a": 2.4, "b": 1.9, "c": 3.3}, "principal_conductivities_W_per_m_K": [1.9, 2.4, 3.4], "isotopically_pure_conductivity_W_per_m_K": 2.6, "conductivity_in_100_nm_grains_W_per_m_K": 2.3, "conductivity_by_axis_within_one_100_nm_grain_W_per_m_K": {"a": 2.1, "b": 1.7, "c": 3.0}, "frequency_below_which_heat_is_carried_in_100_nm_grains_cm-1": {"50%": 80, "90%": 269}, "percent_of_heat_by_the_lowest_three_branches_in_100_nm_grains": 59, "lattice_thermal_diffusivity_mm2_per_s": 0.84, "isochoric_heat_capacity_MJ_per_m3_K": 3.06, "heat_carriers": {"median_free_path_nm": 8.4, "median_speed_km_per_s": 2.9, "median_lifetime_ps": 2.7, "percent_of_heat_capacity_that_carries_half_the_heat": 0.91}, "frequency_below_which_heat_is_carried_cm-1": {"50%": 69, "90%": 246}, "percent_of_heat_by_frequency_cm-1": {"0 to 50": 32, "50 to 100": 35, "100 to 150": 13, "150 to 200": 7, "200 to 250": 5, "250 to 300": 2, "300 to 350": 1, "350 to 400": 2, "over 400": 4}, "percent_of_heat_by_branch": {"1": 20, "2": 24, "3": 21, "4": 4, "5": 3, "6": 2, "7 to 60": 26}, "modes_that_carry_the_most_heat": [{"branch": 3, "at": "q = (1/5, 0, 0)", "equivalent_wavevectors": 2, "frequency_cm-1": 45, "speed_km_per_s": 6.6, "lifetime_ps": 15, "percent_of_heat": 4.9}, {"branch": 3, "at": "q = (0, 0, 1/7)", "equivalent_wavevectors": 2, "frequency_cm-1": 60, "speed_km_per_s": 6.4, "lifetime_ps": 6.7, "percent_of_heat": 3.1}, {"branch": 2, "at": "q = (0, 0, 1/7)", "equivalent_wavevectors": 2, "frequency_cm-1": 31, "speed_km_per_s": 3.3, "lifetime_ps": 20, "percent_of_heat": 2.4}, {"branch": 3, "at": "q = (0, 1/5, 1/7)", "equivalent_wavevectors": 4, "frequency_cm-1": 71, "speed_km_per_s": 5.6, "lifetime_ps": 4.0, "percent_of_heat": 2.2}, {"branch": 3, "at": "q = (0, 1/5, 0)", "equivalent_wavevectors": 2, "frequency_cm-1": 37, "speed_km_per_s": 4.9, "lifetime_ps": 8.3, "percent_of_heat": 1.8}, {"branch": 2, "at": "q = (1/5, 0, −1/7)", "equivalent_wavevectors": 2, "frequency_cm-1": 36, "speed_km_per_s": 3.6, "lifetime_ps": 13, "percent_of_heat": 1.8}, {"branch": 1, "at": "q = (1/5, 1/5, 0)", "equivalent_wavevectors": 4, "frequency_cm-1": 29, "speed_km_per_s": 2.9, "lifetime_ps": 13, "percent_of_heat": 1.7}, {"branch": 2, "at": "q = (0, 1/5, 0)", "equivalent_wavevectors": 2, "frequency_cm-1": 26, "speed_km_per_s": 3.5, "lifetime_ps": 14, "percent_of_heat": 1.6}], "heat_capacity_weighted_anharmonic_linewidth_percent_of_frequency": 4.5, "cubic_forces_at_classical_thermal_displacements_percent_of_harmonic": 23, "four_phonon_percent_of_heat_carrying_phonons_scattering": 17, "tunnelling_percent_of_conductivity": 28}, "ground_state": {"method": "r²SCAN+U", "program": "dft", "energy_above_hull_meV_per_atom": 0, "magnetic_order": "antiferromagnetic"}, "notes_on_the_results": {"notes": ["The direction of the lowest principal value lies along b.", "The conductivity would be 15% higher without four-phonon scattering, and unchanged in the relaxation-time approximation.", "Our own correction for the longest sound waves, which phono3py's mesh samples poorly, gives 10% of the conductivity.", "The grains' walls are taken to scatter every phonon. The conductivity in grains includes 0.73 W/(m K) of tunnelling, which was calculated again with the walls' scattering added to the modes' widths. The values by axis within one grain include tunnelling.", "Tunnelling isn't calculated again for the mean values without four-phonon scattering and with one isotope of each element, but is held at 0.73 W/(m K).", "By the fitted force constants, the lowest optical mode at Γ is 82 cm⁻¹, moving the atoms mostly along c, with 59% of its kinetic energy on Ge and 39% on O (35% on O3); and the lowest mode of the waves that double the cell, at q = (1/2, 1/2, 0), is 58 cm⁻¹, with 53% of its kinetic energy on Ge, 25% on O (14% on O3) and 13% on Mn. A mode can be low because its atoms are heavy, so these shares needn't show which atom is held most loosely.", "At 600 K its phonons are strongly damped. Heat then also shifts their frequencies, which is left out, and can change the value by a third or more.", "A separate calculation of its harmonic spectrum, by frozen waves, found no imaginary mode at its own wavevectors."]}, "run_times": {"this_property": ["Drawing of randomly displaced supercells: 3 s on 4 vCPUs (AMD EPYC).", "r²SCAN+U single point, 74 runs (spin-polarised): from 12 s (60 atoms, 2×2×2 k-mesh) to 61 s (100 atoms, 6 k-points) on 16 vCPUs (AMD EPYC), summing to 43 min.", "PBEsol+U single point, 2 runs (20 atoms, spin-polarised): 15 s (40 k-points) and 1.8 min (144 k-points) on 4 vCPUs (Intel Xeon).", "PBEsol+U relaxation (20 atoms, 40 k-points, spin-polarised, 6 steps): 26 s on 4 vCPUs (Intel Xeon 6975P-C).", "PBEsol+U single point with band energies (20 atoms, 144 k-points, bands at 87 k-points, spin-polarised): 41 s on 16 vCPUs (AMD EPYC).", "PBEsol+U single point with band energies (20 atoms, 144 k-points, bands at 15 k-points, spin-polarised): 68 s on 4 vCPUs (Intel Xeon 6975P-C).", "PBEsol+U DFPT permittivity and Born charges with their ground state (20 atoms, 60 k-points, further k-points of its own for the field's response, spin-polarised): 66 s on 16 vCPUs (AMD EPYC).", "phono3py and FourPhonon, phonon Boltzmann transport with three-phonon scattering and randomly sampled four-phonon processes, after a fit of force constants to given forces (20 atoms, 350 three-phonon q-points): 6.2 min on 16 vCPUs (AMD EPYC).", "Together these used 14 vCPU-hours."]}}